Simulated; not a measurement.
{"material": "Au(001) on WB(110) (α-MoB structure)", "family": "metal films on borides", "design": {"metal": "Au(001)", "substrate": "WB(110)"}, "interface": "Au(001) on WB(110) (α-MoB structure)", "metal_structure": "fcc", "model": "A clean film on a clean face, at 0 K. It is strained to a common cell with at least six of its atoms to a layer, and never to a smaller one or a multiple of that, even where the two lattices match, so it usually meets the face at many different sites. The work of adhesion is the work to part them, or twice the metal's surface energy if that is less. The contact angle follows from it by the Young–Dupré equation.", "method": "r²SCAN+rVV10 with PAW at 450 eV, in the DFT code. The learned potential PET-MAD searched for the face's reconstruction and the film's placing, and DFT relaxed the lowest that it found, with the ceramic's lower half held and the film's outer layers rigid. There is no dipole correction. Each material's crystal and surface energy, and an insulator's band edges, were calculated once beforehand, and aren't among this design's timed runs.", "check_against_measurements": {"summary": "The work of adhesion was compared with published wetting, mostly read at second hand (Samsonov 1973, Passerone 2006 and 2007, and others). Nearly all is of liquid drops, whose works were divided by 0.78, the median ratio of the liquids' measured tensions to the calculated surface energies. On 18 pairs, changes were 1.21 J/m² off, against 1.36 for predicting none. All 18 were calculated to wet fully, though 13 were measured at over 90°, perhaps on oxidised faces. Each value is then twice the metal's surface energy, whatever the substrate. With one disputed pair, Cu on TiB₂, the method is no better than predicting no change. The height is unchecked. Those pairs are all on TiB₂, ZrB₂ and HfB₂, so the other borides are unchecked, as are films of Sb, Bi and compounds.", "properties": {"work of adhesion": {"bar": "missed, with an error in a change of 1.21 J/m² where at most 0.45 was allowed, and 55% of signs right where 80% were needed", "least_change_taken_as_resolved": "1.3 J/m²"}}}, "work_of_adhesion_J_per_m2": 2.54, "work_to_part_J_per_m2": 2.54, "work_to_part_before_sides_relax_J_per_m2": 2.99, "work_to_part_by_PET_MAD_J_per_m2": 1.9, "given_back_as_sides_relax_J_per_m2": {"film": 0.31, "ceramic": 0.15}, "contact_angle_degrees": 35, "metal_surface_energy_J_per_m2": 1.39, "ceramic_surface_energy_mean_of_both_faces_J_per_m2": 2.87, "first_layer_above_highest_ceramic_atom_angstrom": 1.88, "first_layer_to_nearest_ceramic_atom": {"Au–W": {"least_angstrom": 2.64, "mean_angstrom": 2.82, "film_atoms": 9, "film_atoms_near_the_least": 9, "near_means_within_angstrom": 0.35}, "Au–B": {"least_angstrom": 2.17, "mean_angstrom": 2.51, "film_atoms": 9, "film_atoms_near_the_least": 5, "near_means_within_angstrom": 0.35}}, "in_the_top_angstrom_of_a_cell_of_the_bare_face": "4 B and 2 W", "area_angstrom2": 74.5, "film_principal_strains": [0.0329, -0.0464], "angle_as_laid_between_film_shortest_in_plane_bond_and_face_shortest_repeat_degrees": 19.1, "k_mesh": [3, 3, 1], "crystals": ["WB is indexed in I41/amd, with a = 3.124 Å, c = 16.869 Å, as DFT relaxed it. It started from the Crystallography Open Database's entry 9008954, which PET-MAD relaxed first."], "structure_relaxed_by_PET_MAD": {"cell_angstrom": [[-7.6, -4.273, 0.0], [2.238, -8.547, 0.0], [0.0, 0.0, 27.119]], "elements": ["W", "W", "W", "W", "B", "B", "B", "B", "W", "W", "W", "W", "B", "B", "B", "B", "W", "W", "W", "W", "B", "B", "B", "B", "W", "W", "W", "W", "B", "B", "B", "B", "W", "W", "W", "W", "B", "B", "B", "B", "W", "W", "W", "W", "B", "B", "B", "B", "W", "W", "W", "W", "B", "B", "B", "B", "W", "W", "W", "W", "B", "B", "B", "B", "Au", "Au", "Au", "Au", "Au", "Au", "Au", "Au", "Au", "Au", "Au", "Au", "Au", "Au", "Au", "Au", "Au", "Au", "Au", "Au", "Au", "Au", "Au", "Au", "Au", "Au", "Au", "Au", "Au", "Au", "Au", "Au", "Au", "Au", "Au", "Au"], "positions_angstrom": [[-4.816, -11.533, 5.686], [-5.935, -7.26, 5.686], [-0.543, -1.284, 5.686], [0.576, -5.558, 5.686], [-0.63, -3.57, 5.5], [0.489, -7.843, 5.5], [-4.729, -9.248, 5.501], [-5.848, -4.975, 5.501], [-4.412, -3.428, 6.635], [-3.293, -7.702, 6.635], [-0.948, -9.39, 6.636], [-2.068, -5.117, 6.636], [-2.148, -2.877, 6.113], [-1.029, -7.15, 6.113], [-3.207, -9.94, 6.105], [-4.326, -5.667, 6.105], [-5.376, -9.415, 7.755], [-6.496, -5.141, 7.755], [0.014, -3.406, 7.755], [1.133, -7.679, 7.755], [-1.244, -1.468, 7.761], [-0.125, -5.741, 7.761], [-4.118, -11.353, 7.761], [-5.237, -7.08, 7.761], [-2.707, -9.842, 8.805], [-3.826, -5.568, 8.805], [-2.655, -2.978, 8.805], [-1.536, -7.252, 8.805], [-0.311, -9.214, 8.805], [-1.43, -4.941, 8.805], [-5.05, -3.606, 8.805], [-3.932, -7.879, 8.805], [-4.782, -11.532, 9.966], [-5.902, -7.266, 9.96], [-0.578, -1.284, 9.96], [0.542, -5.56, 9.965], [-0.688, -3.599, 9.959], [0.436, -7.87, 9.978], [-4.67, -9.22, 9.973], [-5.802, -4.95, 9.969], [-4.366, -3.413, 10.974], [-3.242, -7.679, 10.986], [-0.995, -9.405, 10.998], [-2.121, -5.138, 10.979], [-1.982, -2.796, 11.0], [-0.85, -7.067, 11.028], [-3.376, -10.019, 11.034], [-4.521, -5.752, 11.007], [-5.325, -9.398, 12.144], [-6.475, -5.118, 12.154], [-0.038, -3.422, 12.124], [1.097, -7.711, 12.179], [-1.199, -1.442, 12.332], [-0.077, -5.709, 12.316], [-4.156, -11.353, 12.313], [-5.317, -7.114, 12.374], [-2.631, -9.819, 13.151], [-3.832, -5.518, 13.092], [-2.67, -3.007, 13.104], [-1.582, -7.246, 13.132], [-0.322, -9.259, 13.25], [-1.464, -4.986, 13.212], [-5.051, -3.547, 13.161], [-3.912, -7.833, 13.225], [-5.238, -12.809, 14.815], [-7.46, -14.542, 15.442], [-5.963, -16.775, 15.017], [-4.635, -19.194, 14.735], [-9.914, -16.206, 15.267], [-8.201, -18.634, 15.548], [-7.006, -21.108, 15.594], [-3.706, -15.074, 14.75], [-9.888, -21.927, 15.009], [-4.47, -11.38, 17.2], [-6.866, -12.829, 17.482], [-5.318, -15.219, 17.307], [-3.92, -17.643, 17.229], [-9.574, -14.414, 17.55], [-7.861, -16.672, 17.487], [-6.27, -19.095, 17.492], [-10.484, -18.071, 17.339], [-9.024, -20.541, 17.487], [-4.894, -13.402, 19.569], [-7.427, -14.827, 19.569], [-5.837, -17.201, 19.569], [-4.246, -19.575, 19.569], [-9.96, -16.251, 19.569], [-8.37, -18.625, 19.569], [-6.78, -20.999, 19.569], [-3.304, -15.776, 19.569], [-9.313, -22.424, 19.569], [-4.422, -11.503, 21.619], [-6.956, -12.928, 21.619], [-5.365, -15.302, 21.619], [-3.775, -17.676, 21.619], [-9.489, -14.352, 21.619], [-7.899, -16.726, 21.619], [-6.308, -19.1, 21.619], [-10.432, -18.15, 21.619], [-8.841, -20.524, 21.619]]}, "structure_relaxed_by_DFT": {"cell_angstrom": [[-7.6, -4.273, 0.0], [2.238, -8.547, 0.0], [0.0, 0.0, 27.119]], "elements": ["W", "W", "W", "W", "B", "B", "B", "B", "W", "W", "W", "W", "B", "B", "B", "B", "W", "W", "W", "W", "B", "B", "B", "B", "W", "W", "W", "W", "B", "B", "B", "B", "W", "W", "W", "W", "B", "B", "B", "B", "W", "W", "W", "W", "B", "B", "B", "B", "W", "W", "W", "W", "B", "B", "B", "B", "W", "W", "W", "W", "B", "B", "B", "B", "Au", "Au", "Au", "Au", "Au", "Au", "Au", "Au", "Au", "Au", "Au", "Au", "Au", "Au", "Au", "Au", "Au", "Au", "Au", "Au", "Au", "Au", "Au", "Au", "Au", "Au", "Au", "Au", "Au", "Au", "Au", "Au", "Au", "Au", "Au", "Au"], "positions_angstrom": [[-4.816, -11.533, 5.686], [-5.935, -7.26, 5.686], [-0.543, -1.284, 5.686], [0.576, -5.558, 5.686], [-0.63, -3.57, 5.5], [0.489, -7.843, 5.5], [-4.729, -9.248, 5.501], [-5.848, -4.975, 5.501], [-4.412, -3.428, 6.635], [-3.293, -7.702, 6.635], [-0.948, -9.39, 6.636], [-2.068, -5.117, 6.636], [-2.148, -2.877, 6.113], [-1.029, -7.15, 6.113], [-3.207, -9.94, 6.105], [-4.326, -5.667, 6.105], [-5.376, -9.415, 7.755], [-6.496, -5.141, 7.755], [0.014, -3.406, 7.755], [1.133, -7.679, 7.755], [-1.244, -1.468, 7.761], [-0.125, -5.741, 7.761], [-4.118, -11.353, 7.761], [-5.237, -7.08, 7.761], [-2.707, -9.842, 8.805], [-3.826, -5.568, 8.805], [-2.655, -2.978, 8.805], [-1.536, -7.252, 8.805], [-0.311, -9.214, 8.805], [-1.43, -4.941, 8.805], [-5.05, -3.606, 8.805], [-3.932, -7.879, 8.805], [-4.794, -11.536, 9.962], [-5.914, -7.272, 9.96], [-0.571, -1.289, 9.953], [0.554, -5.561, 9.97], [-0.687, -3.603, 9.952], [0.437, -7.868, 9.975], [-4.67, -9.223, 9.968], [-5.804, -4.96, 9.967], [-4.362, -3.42, 10.975], [-3.241, -7.683, 10.973], [-1.002, -9.398, 10.988], [-2.118, -5.144, 10.97], [-1.997, -2.802, 10.979], [-0.864, -7.076, 11.001], [-3.357, -10.022, 11.004], [-4.5, -5.75, 10.971], [-5.308, -9.393, 12.127], [-6.458, -5.118, 12.137], [-0.05, -3.449, 12.108], [1.079, -7.738, 12.162], [-1.178, -1.458, 12.361], [-0.037, -5.716, 12.418], [-4.199, -11.381, 12.366], [-5.375, -7.141, 12.505], [-2.649, -9.838, 13.131], [-3.83, -5.552, 13.066], [-2.682, -3.015, 13.088], [-1.584, -7.255, 13.115], [-0.324, -9.274, 13.245], [-1.471, -4.99, 13.224], [-5.071, -3.575, 13.182], [-3.908, -7.856, 13.227], [-5.11, -12.757, 14.817], [-7.353, -14.453, 15.339], [-5.927, -16.777, 14.988], [-4.68, -19.254, 14.825], [-9.876, -16.122, 15.262], [-8.211, -18.577, 15.51], [-7.043, -21.111, 15.549], [-3.654, -15.083, 14.841], [-9.907, -21.97, 14.992], [-4.44, -11.27, 17.119], [-6.799, -12.767, 17.363], [-5.298, -15.162, 17.243], [-3.943, -17.58, 17.182], [-9.518, -14.375, 17.474], [-7.805, -16.619, 17.379], [-6.249, -19.094, 17.376], [-10.463, -18.001, 17.274], [-9.037, -20.507, 17.382], [-4.877, -13.36, 19.424], [-7.41, -14.784, 19.424], [-5.82, -17.159, 19.424], [-4.23, -19.533, 19.424], [-9.944, -16.209, 19.424], [-8.353, -18.583, 19.424], [-6.763, -20.957, 19.424], [-3.287, -15.734, 19.424], [-9.296, -22.382, 19.424], [-4.406, -11.461, 21.474], [-6.939, -12.885, 21.474], [-5.348, -15.259, 21.474], [-3.758, -17.633, 21.474], [-9.472, -14.31, 21.474], [-7.882, -16.684, 21.474], [-6.291, -19.058, 21.474], [-10.415, -18.108, 21.474], [-8.825, -20.482, 21.474]]}, "run_times": ["search of a film's placings with PET-MAD (100 atoms): 66 s on 16 vCPUs (AMD EPYC).", "r²SCAN+rVV10 relaxation of a slab, 5 runs (36 to 100 atoms): 210 to 482 s each on 16 vCPUs (AMD EPYC, Intel Xeon)."]}